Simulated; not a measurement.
{"formula": "C9H7AgBF4N7", "space_group": "P2_1/m", "property": "relaxed structure and formation energy", "method": {"name": "r²SCAN+rVV10", "program": "dft", "known_error": "On molecular and organic crystals with hydrogen in our tests, none with a Hubbard U, it put 14 formation energies 0.1 eV per atom below their measured enthalpies, and made volumes 5% too small, on average. Its competing phases and elements may have used any of our builds. Put on one zero, their energies agreed within 0.13 meV per atom in nine of ten, but about one magnetic run in fifty ended in another state."}, "notes": ["The hull is built from a list of measured and predicted phases of these elements, in the same method. Most of those were relaxed by a learned potential and then loosely by DFT, which in a few left the potential's cell as it was.", "In our tests the cohesive energies of 22 transition metals missed by 0.4 eV per atom on average, and a compound carries its elements' errors in proportion.", "The formation energy leaves out zero-point energy, which matters with so much hydrogen.", "An organic compound can lie far above the hull and still keep, since its bonds change only over high barriers.", "The groups are judged by their atoms' distances, and leave out bonds to metals.", "A label such as C1 counts that element's sites, in the structure's order.", "Our list of phases has no other structure of this formula, so none was compared.", "r²SCAN+rVV10 puts Cu's and Ag's filled d levels too high, so such a compound's gap is typically 0.6 to 1.1 eV too narrow, and can close."], "structure": {"cell": {"a": 5.572, "b": 14.155, "c": 7.602, "beta": 92.92}, "sites": [["Ag", "2a", 0, 0, 0], ["B", "2e", 0.0495, 0.25, 0.4301], ["C", "2e", 0.0365, 0.25, 0.9752], ["C", "4f", 0.3313, 0.1717, 0.8508], ["C", "4f", 0.3304, 0.0181, 0.3132], ["C", "4f", 0.3587, 0.5768, 0.2865], ["C", "4f", 0.4673, 0.5608, 0.759], ["N", "2e", 0.4478, 0.25, 0.8111], ["N", "4f", 0.1274, 0.1667, 0.9343], ["N", "4f", 0.3255, 0.0028, 0.8278], ["N", "4f", 0.4339, 0.0875, 0.7999], ["H", "2e", 0.8749, 0.25, 0.0483], ["H", "4f", 0.1907, 0.0529, 0.3819], ["H", "4f", 0.2542, 0.6366, 0.3246], ["H", "4f", 0.4184, 0.6346, 0.7592], ["F", "2e", 0.2371, 0.25, 0.3154], ["F", "2e", 0.8272, 0.25, 0.3342], ["F", "4f", 0.0639, 0.1692, 0.5377]], "relaxed_in": "r²SCAN+rVV10", "before_relaxation": {"source": "a measured one from the Crystallography Open Database", "space_group": "P2_1/m", "cell": {"a": 5.662, "b": 14.208, "c": 7.735, "beta": 91.84}, "sites": [["Ag", "2a", 0, 0, 0], ["B", "2e", 0.0488, 0.25, 0.4297], ["C", "2e", 0.0326, 0.25, 0.9721], ["C", "4f", 0.3248, 0.1722, 0.8507], ["C", "4f", 0.3369, 0.0168, 0.3125], ["C", "4f", 0.3651, 0.5777, 0.2869], ["C", "4f", 0.4653, 0.5596, 0.7613], ["N", "2e", 0.4411, 0.25, 0.8113], ["N", "4f", 0.122, 0.1666, 0.9334], ["N", "4f", 0.3242, 0.0028, 0.8307], ["N", "4f", 0.4293, 0.0879, 0.8013], ["H", "2e", 0.8902, 0.25, 0.0337], ["H", "4f", 0.2108, 0.0472, 0.3683], ["H", "4f", 0.2632, 0.6265, 0.3229], ["H", "4f", 0.4371, 0.6255, 0.761], ["F", "2e", 0.2352, 0.25, 0.318], ["F", "2e", 0.8343, 0.25, 0.3343], ["F", "4f", 0.0602, 0.1703, 0.5351]]}}, "values": {"formation_energy_eV_per_atom": -0.48, "energy_above_hull_meV_per_atom": 246, "cohesive_energy_eV_per_atom": 5.04, "band_gap_eV": 1.95, "gap_is_direct": false, "least_direct_gap_eV": 1.97, "density_g_per_cm3": 2.26, "volume_Å3_per_atom": 10.33, "magnetic_order": "none", "covalent_groups_of_non_metals_per_formula_unit": {"BF4": 1, "C9H7N7": 1}, "dimensions_of_bonding": 1, "is_polar": false, "nearest_neighbours_Å": {"C–H": 1.08, "C–N": 1.32, "N–N": 1.36, "B–F": 1.39, "Ag–N": 2.29}, "neighbours": {"Ag": "4 N (2 at 2.29 and 2 at 2.52 Å) and 2 C at 2.95 Å [2 more C at 3.08 Å]", "B": "4 F (1 at 1.39 and 3 at 1.41 Å)", "C1": "1 H at 1.08 Å and 2 N at 1.33 Å (N–C–N 125°)", "C2": "3 N (2 at 1.33 and 1 at 1.39 Å)", "C3": "1 H at 1.08 Å, 2 C at 1.37 and 1.41 Å (C–C–C 105°) and 1 Ag at 2.95 Å", "C4 and C5": "1 H at 1.08 Å, 1 N at 1.32 to 1.37 Å and 1 C at 1.37 to 1.41 Å (N–C–C 107 to 112°)", "N1": "2 C at 1.33 Å (113° apart)", "N2": "2 C at 1.33 Å (114° apart) and 1 Ag at 2.52 Å", "N3": "1 C at 1.32 Å, 1 N at 1.36 Å (C–N–N 105°) and 1 Ag at 2.29 Å", "N4": "1 N at 1.36 Å and 2 C at 1.37 and 1.39 Å", "H1, H2, H3 and H4": "1 C at 1.08 Å", "F1, F2 and F3": "1 B at 1.39 to 1.41 Å"}, "lowest_mixture_of_other_formulas": [{"formula": "C", "share_of_atoms": 0.31}, {"formula": "BNH3F3", "space_group": "Pbca", "share_of_atoms": 0.276, "formation_energy_eV_per_atom": -1.88, "structure_is_from": "the Materials Project"}, {"formula": "NH4F", "space_group": "P-43m", "share_of_atoms": 0.207, "formation_energy_eV_per_atom": -0.962, "structure_is_from": "our own calculations"}, {"formula": "N2", "space_group": "P4_2/mnm", "share_of_atoms": 0.172, "formation_energy_eV_per_atom": -0.047, "structure_is_from": "the Materials Project"}, {"formula": "Ag", "share_of_atoms": 0.035}], "energy_above_that_mixture_meV_per_atom": 246}, "measured": ["Measured at 120 K: a = 5.662 Å, b = 14.208 Å, c = 7.735 Å and β = 91.84° (Dalton transactions, 2018; COD 7045887). The relaxed volume is 3.7% smaller. In the measured cell, the relaxed fractional coordinates put every atom but H within 0.05 Å of its measured place, and every H within 0.18 Å. A measured place of H is often rough, above all where it was found with X-rays, which hardly see H and put it too near the atom that it is bonded to."], "notes_on_the_results": {"notes": ["DFT reaches this structure both by itself and after a learned potential has taken the relaxation's first steps. No distortion of lower symmetry was looked for, except any that an order of spins or orbitals brings, so the crystal may be unstable against one.", "The strongest bonds, judged by their lengths, form chains and separate BF₄ groups, and the shortest contact between those is H–F at 2.15 Å. Between atoms other than H it is C–F at 2.74 Å.", "The formation energy is relative to fcc Ag, α-rhombohedral B, graphite, N₂ molecules, H₂ molecules and F₂ molecules.", "The NH₄F in the mixture lies 11 meV per atom below a measured form, which is in space group P6_3mc (COD 2107259).", "No moments survive from a start with parallel spins.", "The band gap is indirect, from the zone-boundary point k = (0, 0, 0.5) to the zone-boundary point k = (0.5, 0, −0.5). The least direct gap lies at the zone-boundary point k = (0.5, 0, −0.5). Here k is in the reciprocal axes of the conventional cell."]}, "run_times": {"relaxation_and_ground_state": ["The learned potential PET-MAD, first guess at the structure, which DFT may not use (58 atoms): 25 s on 4 vCPUs (AMD EPYC).", "r²SCAN+rVV10 single point, 2 runs (58 atoms, 18 k-points, spin-polarised): 16 to 17 s each on 16 vCPUs (AMD EPYC).", "r²SCAN+rVV10 relaxation, 4 runs (58 atoms): from 16 s (12 k-points, 6 steps) to 43 s (18 k-points, 14 steps) on 16 vCPUs (AMD EPYC), summing to 1.8 min.", "r²SCAN+rVV10 single point with band energies, 2 runs (58 atoms, 16 k-points): 20 s (bands at 39 k-points) and 22 s (bands at 55 k-points) on 16 vCPUs (AMD EPYC).", "Together these used 51 vCPU-minutes."]}}